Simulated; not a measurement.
{"formula": "(H3O)CF3SO3", "space_group": "P2_1/c", "property": "relaxed structure and formation energy", "method": {"name": "r²SCAN+rVV10", "program": "dft", "known_error": "On molecular and organic crystals with hydrogen in our tests, none with a Hubbard U, it put 14 formation energies 0.1 eV per atom below their measured enthalpies, and made volumes 5% too small, on average. Its competing phases and elements may have used any of our builds. Put on one zero, their energies agreed within 0.13 meV per atom in nine of ten, but about one magnetic run in fifty ended in another state."}, "notes": ["The hull is built from a list of measured and predicted phases of these elements, in the same method. Most of those were relaxed by a learned potential and then loosely by DFT, which in a few left the potential's cell as it was.", "The formation energy leaves out zero-point energy, which matters with so much hydrogen.", "The cohesive energy is relative to free atoms, and not to free molecules.", "A label such as H1 counts that element's sites, in the structure's order.", "Our list of phases has no other structure of this formula, so none was compared.", "In a crystal of molecules, the gap in r²SCAN+rVV10 was typically 35 to 45% narrower than by G₀W₀ in our tests."], "structure": {"cell": {"a": 5.704, "b": 9.746, "c": 9.383, "beta": 100.89}, "sites": [["C", "4e", 0.0425, 0.2194, 0.0086], ["H", "4e", 0.3902, 0.5492, 0.2254], ["H", "4e", 0.4865, 0.0684, 0.8547], ["H", "4e", 0.5402, 0.0879, 0.6895], ["S", "4e", 0.2754, 0.733, 0.0159], ["O", "4e", 0.2816, 0.6212, 0.9149], ["O", "4e", 0.3339, 0.6938, 0.1687], ["O", "4e", 0.3946, 0.6405, 0.4869], ["O", "4e", 0.425, 0.0513, 0.7493], ["F", "4e", 0.0654, 0.1167, 0.9183], ["F", "4e", 0.125, 0.1793, 0.1444], ["F", "4e", 0.1689, 0.1735, 0.4773]], "relaxed_in": "r²SCAN+rVV10", "before_relaxation": {"source": "a measured one from the Crystallography Open Database", "space_group": "P2_1/c", "cell": {"a": 5.963, "b": 9.975, "c": 9.708, "beta": 98.66}, "sites": [["C", "4e", 0.0075, 0.2315, 0.0031], ["H", "4e", 0.44, 0.55, 0.24], ["H", "4e", 0.47, 0.1, 0.84], ["H", "4e", 0.48, 0.1, 0.69], ["S", "4e", 0.2968, 0.7341, 0.0219], ["O", "4e", 0.3206, 0.6296, 0.9246], ["O", "4e", 0.3464, 0.695, 0.1664], ["O", "4e", 0.3975, 0.6393, 0.4958], ["O", "4e", 0.4326, 0.0428, 0.7538], ["F", "4e", 0.0489, 0.1365, 0.9162], ["F", "4e", 0.0778, 0.1909, 0.1294], ["F", "4e", 0.1203, 0.1614, 0.4768]]}}, "values": {"formation_energy_eV_per_atom": -1.368, "energy_above_hull_meV_per_atom": 108, "cohesive_energy_eV_per_atom": 4.02, "band_gap_eV": 7.34, "gap_is_direct": true, "least_direct_gap_eV": 7.34, "density_g_per_cm3": 2.18, "volume_Å3_per_atom": 10.67, "magnetic_order": "none", "dimensions_of_bonding": 0, "is_polar": false, "nearest_neighbours_Å": {"H–O": 1.0, "C–F": 1.33, "S–O": 1.45}, "neighbours": {"C": "3 F at 1.33 Å and 1 S at 1.84 Å", "H1, H2 and H3": "1 O at 1.00 to 1.02 Å, facing 1 O at 1.52 to 1.67 Å (O–H···O 164 to 172°)", "S": "3 O (1 at 1.45 and 2 at 1.46 Å) and 1 C at 1.84 Å", "O1, O2 and O3": "1 S at 1.45 to 1.46 Å", "O4": "3 H (1 at 1.00, 1 at 1.01 and 1 at 1.02 Å)", "F1, F2 and F3": "1 C at 1.33 Å"}, "lowest_mixture_of_other_formulas": [{"formula": "HF", "space_group": "Cmc2_1", "share_of_atoms": 0.333, "formation_energy_eV_per_atom": -1.678, "structure_is_from": "our own calculations"}, {"formula": "CO2", "space_group": "Pa-3", "share_of_atoms": 0.25, "formation_energy_eV_per_atom": -1.384, "structure_is_from": "the Materials Project"}, {"formula": "(H3O)SO3F", "space_group": "Pnma", "share_of_atoms": 0.25, "formation_energy_eV_per_atom": -1.352, "structure_is_from": "the Materials Project"}, {"formula": "SO2F2", "space_group": "P4_12_12", "share_of_atoms": 0.139, "formation_energy_eV_per_atom": -1.669, "structure_is_from": "the Materials Project"}, {"formula": "S", "share_of_atoms": 0.028}], "energy_above_that_mixture_meV_per_atom": 108}, "measured": ["Measured at an unlisted temperature: a = 5.963 Å, b = 9.975 Å, c = 9.708 Å and β = 98.66° (Spencer and Lundgren, Acta Crystallographica B 29, 1923, 1973; COD 2107181). The relaxed volume is 10.3% smaller. In the measured cell, the relaxed fractional coordinates put the farthest atom 0.38 Å from its measured place.", "Measured: volume 11.89 Å³/atom (diffraction)."], "notes_on_the_results": {"notes": ["DFT reaches this structure both by itself and after a learned potential has taken the relaxation's first steps. No distortion of lower symmetry was looked for, except any that an order of spins or orbitals brings, so the crystal may be unstable against one.", "Its volume ends 10% smaller than in the measured structure from which it began. The calculation leaves out thermal and zero-point expansion.", "The strongest bonds, judged by their lengths, form separate CF₃SO₃ and H₃O groups, and the shortest contact between those is H–O at 1.52 Å. Between atoms other than H it is O–O at 2.53 Å.", "The formation energy is relative to graphite, H₂ molecules, orthorhombic S₈, O₂ molecules and F₂ molecules.", "The relaxed crystal is itself among the listed phases, one from the Materials Project, and the Materials Project or the COD lists a sample in its space group.", "No moments survive from a start with parallel spins.", "The band gap is direct, at Γ. The valence bands are as high at the zone-boundary point k = (0.5, 0, 0), to within 0.01 eV. Here k is in the reciprocal axes of the conventional cell."]}, "run_times": {"relaxation_and_ground_state": ["The learned potential PET-MAD, first guess at the structure, which DFT may not use (48 atoms): 28 s on 4 vCPUs (AMD EPYC).", "r²SCAN+rVV10 single point, 2 runs (48 atoms, 20 k-points, spin-polarised): 20 to 21 s each on 16 vCPUs (Intel Xeon).", "r²SCAN+rVV10 relaxation, 4 runs (48 atoms): from 16 s (12 k-points, 5 steps) to 51 s (12 k-points, 11 steps) on 16 vCPUs (Intel Xeon), summing to 2.2 min.", "r²SCAN+rVV10 single point with band energies, 2 runs (48 atoms, 20 k-points): 15 s (bands at 76 k-points) and 16 s (bands at 20 k-points) on 16 vCPUs.", "Together these used 57 vCPU-minutes."]}}